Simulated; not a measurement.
{"material": "amorphous Si₁O₀.₈N₀.₈ on GaP", "family": "amorphous insulators on silicon, germanium and other cubic channels", "design": {"channel": "GaP", "host": "Si", "guest": null, "share": 0.5, "nitrogen": 0.5}, "what": "one periodic stack of amorphous Si₁O₀.₈N₀.₈ and GaP(001), with two interfaces", "formula": "Ga48N50O49P40Si56", "method": "A stack is periodic, with two abrupt interfaces on GaP(001), and has no native oxide, interlayer, hydrogen or fixed charge. Both of the channel's faces end in Ga. The insulator has just enough extra anions to take the electrons of the faces' cut bonds. The insulator was melted and quenched between the faces by the learned potential PET-MAD, with every mass set to 25 u, under restraints that keep the channel whole, its back bonds free of anions, the anions apart and the film unpolarised. Then r²SCAN relaxed it for up to about eight steps at one k-point, with the channel's inner planes held, and lined up the two sides by the potentials at their atoms. The insulator's edges are medians over 5 cells of the glass alone, which PET-MAD quenched and r²SCAN relaxed. They are from PBE0 with 1/ε∞ of exact exchange, in one snapshot of PET-MAD's zero-point and 300 K vibrations. The channel's edges are HSE06's at r²SCAN's lattice, with the valence edge raised as spin–orbit coupling raises r²SCAN's. The code is our DFT code, but for the channel's lattice and spin–orbit shift and the glass's ε∞, which are VASP's.", "check_against_measurements": {"summary": "This method failed its check, against internal photoemission from one group on 12 channels and photoemission from seven groups on silicon. Between channels, a change in the insulator's conduction edge over the channel's valence edge was 0.68 eV off (root mean square), where 0.5 was allowed and predicting no change gives 0.70. A change of insulator was 0.69 eV off for electrons, against 0.64, and 0.87 for holes, against 0.92. Without silica, both were about twice as far off as predicting no change. Against internal photoemission, the conduction edges of insulators other than silica lay 0.5 eV too low on silicon, on average, and 0.5 eV too high on germanium. Barriers for holes were 0.7 eV too high on average, and Al₂O₃'s and HfO₂'s on silicon 0.9 to 2.3 eV too high. Nine of the alloy channels weren't compared, SiGe among them. The channel's gap, which the barrier for electrons subtracts, is unchecked, as are the density, the permittivity and the bonds.", "properties": {}}, "caveats": ["The potential feels no long-range field, and it sets where the ions near the interface end up, and so the interface's dipole. Melting eight pairs again in r²SCAN moved their mean barriers by up to 0.7 eV, and the standard errors leave that out.", "A stack has a gap if r²SCAN gives it over 0.3 eV at its one k-point. The others are averaged in, and the mean is unsound if they are the majority.", "By our own rule, a cell is partly crystallised if its cations' strongest Bragg peak is over half a perfect crystal's. Glassy ones have 0.15 to 0.4 of it, and some lie between.", "The hybrid's gaps of these glasses can miss those of real films by about 2 eV either way. Silica's is 9.9 eV against a measured 8.9 (Afanas'ev and Stesmans, 2000)."], "this_stack": {"electron_barrier_ev": null, "hole_barrier_ev": null, "r2scan_gap_at_one_k_point_ev": 0.027}, "mean_of_all_stacks": {"electron_barrier_ev": null, "hole_barrier_ev": null, "percent_with_a_gap": 30.0}, "partly_crystallised": false, "strongest_bragg_peak_of_the_cations": 0.176, "mean_atom_of_the_channel_faces": {"bonds_to_insulator_anions": 1.75, "bonds_to_insulator_cations": 0.125, "bonds_along_the_face": 0.0, "share_with_under_four_bonds": 0.25}, "largest_force_left_ev_angstrom": 0.101, "quench_ps": 13.8, "structure_from_learned_potential": {"lattice_angstrom": [[10.9, 0.0, 0.0], [0.0, 10.9, 0.0], [0.0, 0.0, 31.36]], "sites_fractional": [["Ga", 0.013, 0.0439, 0.43], ["Ga", 0.3061, 0.2793, 0.4471], ["Ga", 0.0003, 0.4865, 0.4306], ["Ga", 0.2145, 0.7164, 0.4511], ["Ga", 0.5392, 0.0311, 0.438], ["Ga", 0.7563, 0.2694, 0.4259], ["Ga", 0.4999, 0.5057, 0.4321], ["Ga", 0.7812, 0.7451, 0.425], ["P", 0.1464, 0.3671, 0.3949], ["P", 0.3897, 0.1327, 0.3953], ["P", 0.1271, 0.8813, 0.3997], ["P", 0.3665, 0.6391, 0.3962], ["P", 0.6207, 0.383, 0.3863], ["P", 0.8708, 0.1287, 0.3858], ["P", 0.6365, 0.877, 0.3941], ["P", 0.8875, 0.6147, 0.3829], ["Ga", 0.0115, 0.2573, 0.3483], ["Ga", 0.2555, 0.0046, 0.3517], ["Ga", 0.0084, 0.7595, 0.3477], ["Ga", 0.2551, 0.5026, 0.3504], ["Ga", 0.5001, 0.2505, 0.3465], ["Ga", 0.7497, 0.9966, 0.3457], ["Ga", 0.4983, 0.7536, 0.3504], ["Ga", 0.749, 0.5004, 0.3441], ["P", 0.125, 0.125, 0.3041], ["P", 0.375, 0.375, 0.3041], ["P", 0.125, 0.625, 0.3041], ["P", 0.375, 0.875, 0.3041], ["P", 0.625, 0.125, 0.3041], ["P", 0.875, 0.375, 0.3041], ["P", 0.625, 0.625, 0.3041], ["P", 0.875, 0.875, 0.3041], ["Ga", 0.0, 0.0, 0.2607], ["Ga", 0.25, 0.25, 0.2607], ["Ga", 0.0, 0.5, 0.2607], ["Ga", 0.25, 0.75, 0.2607], ["Ga", 0.5, 0.0, 0.2607], ["Ga", 0.75, 0.25, 0.2607], ["Ga", 0.5, 0.5, 0.2607], ["Ga", 0.75, 0.75, 0.2607], ["P", 0.125, 0.375, 0.2172], ["P", 0.375, 0.125, 0.2172], ["P", 0.125, 0.875, 0.2172], ["P", 0.375, 0.625, 0.2172], ["P", 0.625, 0.375, 0.2172], ["P", 0.875, 0.125, 0.2172], ["P", 0.625, 0.875, 0.2172], ["P", 0.875, 0.625, 0.2172], ["Ga", 0.0, 0.25, 0.1738], ["Ga", 0.25, 0.0, 0.1738], ["Ga", 0.0, 0.75, 0.1738], ["Ga", 0.25, 0.5, 0.1738], ["Ga", 0.5, 0.25, 0.1738], ["Ga", 0.75, 0.0, 0.1738], ["Ga", 0.5, 0.75, 0.1738], ["Ga", 0.75, 0.5, 0.1738], ["P", 0.125, 0.125, 0.1303], ["P", 0.375, 0.375, 0.1303], ["P", 0.125, 0.625, 0.1303], ["P", 0.375, 0.875, 0.1303], ["P", 0.625, 0.125, 0.1303], ["P", 0.875, 0.375, 0.1303], ["P", 0.625, 0.625, 0.1303], ["P", 0.875, 0.875, 0.1303], ["Ga", 0.0138, 0.9854, 0.0866], ["Ga", 0.2446, 0.2533, 0.0864], ["Ga", 0.9905, 0.5078, 0.0859], ["Ga", 0.2485, 0.7497, 0.0863], ["Ga", 0.494, 0.0074, 0.0859], ["Ga", 0.7462, 0.2533, 0.0869], ["Ga", 0.504, 0.4926, 0.0853], ["Ga", 0.7507, 0.7528, 0.0879], ["P", 0.1127, 0.3771, 0.0445], ["P", 0.3574, 0.1242, 0.0408], ["P", 0.1248, 0.8576, 0.0376], ["P", 0.3773, 0.6234, 0.0426], ["P", 0.6173, 0.3605, 0.0385], ["P", 0.8819, 0.1167, 0.0494], ["P", 0.6312, 0.8823, 0.0466], ["P", 0.8657, 0.6349, 0.0404], ["Ga", 0.9813, 0.2391, 0.9993], ["Ga", 0.2676, 0.9669, 0.9939], ["Ga", 0.0071, 0.7193, 0.9865], ["Ga", 0.225, 0.5167, 0.0038], ["Ga", 0.4624, 0.2456, 0.9902], ["Ga", 0.7586, 0.0198, 0.9999], ["Ga", 0.4827, 0.7804, 0.0077], ["Ga", 0.7173, 0.5201, 0.0011], ["Si", 0.1262, 0.0921, 0.7597], ["Si", 0.7882, 0.017, 0.591], ["Si", 0.5512, 0.3205, 0.761], ["O", 0.2097, 0.6675, 0.7391], ["Si", 0.2825, 0.6829, 0.6162], ["Si", 0.4654, 0.2357, 0.6695], ["N", 0.4642, 0.3172, 0.7164], ["N", 0.7938, 0.1902, 0.7199], ["N", 0.5351, 0.2635, 0.5168], ["O", 0.4311, 0.682, 0.616], ["O", 0.4812, 0.9728, 0.4878], ["Si", 0.5108, 0.9816, 0.943], ["Si", 0.1691, 0.4731, 0.6559], ["N", 0.1761, 0.4516, 0.782], ["Si", 0.8745, 0.365, 0.8481], ["Si", 0.3505, 0.008, 0.7106], ["N", 0.2951, 0.1635, 0.4952], ["O", 0.942, 0.5863, 0.5411], ["O", 0.6919, 0.329, 0.9308], ["N", 0.1161, 0.1615, 0.8812], ["Si", 0.5591, 0.1079, 0.6021], ["O", 0.4405, 0.7505, 0.8468], ["N", 0.908, 0.2876, 0.8933], ["Si", 0.8132, 0.6277, 0.848], ["O", 0.3511, 0.5242, 0.8384], ["Si", 0.466, 0.4841, 0.9338], ["N", 0.2619, 0.4616, 0.7], ["O", 0.5556, 0.7472, 0.4827], ["N", 0.0652, 0.8963, 0.879], ["N", 0.0649, 0.6232, 0.4626], ["N", 0.9336, 0.7082, 0.8682], ["O", 0.9704, 0.4164, 0.6025], ["O", 0.4998, 0.3525, 0.8078], ["Si", 0.9352, 0.2662, 0.4905], ["N", 0.6769, 0.105, 0.5648], ["Si", 0.0807, 0.955, 0.6864], ["Si", 0.7624, 0.1939, 0.7751], ["Si", 0.782, 0.9481, 0.8162], ["N", 0.2869, 0.3026, 0.8445], ["Si", 0.5607, 0.84, 0.8467], ["N", 0.671, 0.9724, 0.9537], ["O", 0.0701, 0.5787, 0.6735], ["N", 0.6279, 0.9942, 0.7098], ["Si", 0.3887, 0.2209, 0.5379], ["O", 0.8096, 0.2156, 0.5115], ["Si", 0.601, 0.8473, 0.5963], ["Si", 0.5014, 0.4187, 0.508], ["Si", 0.7912, 0.2243, 0.9204], ["O", 0.4891, 0.3984, 0.8908], ["Si", 0.3657, 0.4231, 0.591], ["N", 0.6017, 0.1926, 0.6483], ["N", 0.809, 0.9244, 0.8715], ["N", 0.6207, 0.775, 0.6481], ["Si", 0.164, 0.1042, 0.5097], ["Si", 0.9648, 0.6778, 0.5008], ["O", 0.9234, 0.435, 0.7436], ["N", 0.6453, 0.45, 0.7501], ["O", 0.1715, 0.0061, 0.9488], ["O", 0.847, 0.1624, 0.9635], ["Si", 0.6442, 0.5165, 0.5744], ["O", 0.9292, 0.0307, 0.5764], ["Si", 0.6968, 0.9926, 0.9006], ["Si", 0.2677, 0.5333, 0.7487], ["N", 0.8103, 0.7059, 0.4818], ["Si", 0.9445, 0.1915, 0.7063], ["O", 0.9561, 0.2691, 0.6635], ["Si", 0.1567, 0.0141, 0.8983], ["Si", 0.2381, 0.156, 0.8467], ["O", 0.4121, 0.8834, 0.6911], ["N", 0.6193, 0.7108, 0.7482], ["O", 0.7137, 0.1358, 0.889], ["O", 0.2241, 0.7678, 0.579], ["Si", 0.6648, 0.6522, 0.4995], ["N", 0.0381, 0.8183, 0.7118], ["O", 0.8385, 0.4958, 0.9593], ["O", 0.9703, 0.0483, 0.6958], ["Si", 0.9245, 0.8438, 0.8974], ["N", 0.4969, 0.4757, 0.5605], ["Si", 0.0396, 0.372, 0.7698], ["O", 0.6631, 0.1355, 0.4616], ["O", 0.8233, 0.0843, 0.8026], ["N", 0.1294, 0.6084, 0.9642], ["O", 0.6833, 0.727, 0.8389], ["Si", 0.7043, 0.1102, 0.6812], ["Si", 0.0521, 0.3158, 0.628], ["Si", 0.1835, 0.8372, 0.5362], ["N", 0.2549, 0.5294, 0.6128], ["N", 0.6086, 0.1749, 0.7709], ["N", 0.0375, 0.1392, 0.4801], ["O", 0.2205, 0.1246, 0.7965], ["N", 0.016, 0.3703, 0.8242], ["N", 0.8942, 0.3533, 0.4486], ["Si", 0.5494, 0.579, 0.7399], ["N", 0.197, 0.0171, 0.717], ["Si", 0.7329, 0.4722, 0.9235], ["Si", 0.0783, 0.7589, 0.851], ["N", 0.0484, 0.227, 0.7457], ["Si", 0.1672, 0.4121, 0.8371], ["Si", 0.4557, 0.8381, 0.5069], ["N", 0.4102, 0.3563, 0.6393], ["Si", 0.7348, 0.7243, 0.7801], ["O", 0.4123, 0.5481, 0.7622], ["O", 0.0828, 0.2783, 0.9572], ["O", 0.4195, 0.0211, 0.7568], ["Si", 0.0699, 0.0444, 0.5931], ["Si", 0.4091, 0.4381, 0.6859], ["O", 0.991, 0.3548, 0.5267], ["Si", 0.5678, 0.0249, 0.7618], ["O", 0.6729, 0.6488, 0.5512], ["O", 0.7874, 0.0512, 0.6421], ["N", 0.6211, 0.9335, 0.8054], ["N", 0.5456, 0.9692, 0.624], ["N", 0.7877, 0.4914, 0.8718], ["O", 0.2252, 0.746, 0.6592], ["O", 0.7629, 0.431, 0.5608], ["O", 0.6431, 0.5424, 0.6245], ["O", 0.9194, 0.8218, 0.9486], ["O", 0.1002, 0.9593, 0.6345], ["Si", 0.1321, 0.6989, 0.6965], ["Si", 0.9126, 0.4489, 0.5572], ["O", 0.0933, 0.1901, 0.6018], ["N", 0.3543, 0.5885, 0.9188], ["Si", 0.6658, 0.1777, 0.5156], ["O", 0.0451, 0.7968, 0.5193], ["N", 0.1936, 0.6749, 0.8716], ["N", 0.4119, 0.8894, 0.9703], ["N", 0.8429, 0.8416, 0.7812], ["O", 0.3792, 0.1163, 0.6762], ["O", 0.0321, 0.988, 0.7771], ["O", 0.7424, 0.8775, 0.5809], ["N", 0.135, 0.4362, 0.8922], ["O", 0.3977, 0.3964, 0.9704], ["O", 0.2859, 0.0253, 0.8687], ["O", 0.0779, 0.7654, 0.7993], ["O", 0.5036, 0.8338, 0.5562], ["N", 0.6089, 0.5138, 0.4814], ["N", 0.7917, 0.3265, 0.8029], ["N", 0.3018, 0.3333, 0.5552], ["Si", 0.7908, 0.4568, 0.7701], ["Si", 0.5531, 0.8998, 0.6729], ["Si", 0.0631, 0.2917, 0.9066], ["N", 0.6079, 0.547, 0.947], ["Si", 0.4149, 0.3882, 0.8465], ["Si", 0.3485, 0.6495, 0.8678], ["O", 0.4306, 0.1308, 0.5773], ["N", 0.3928, 0.4142, 0.4671], ["O", 0.474, 0.1268, 0.9476], ["N", 0.1591, 0.9969, 0.5489], ["Si", 0.5487, 0.6399, 0.6462], ["N", 0.4955, 0.5671, 0.6888], ["Si", 0.1878, 0.571, 0.9158], ["N", 0.5527, 0.9339, 0.8896], ["N", 0.2958, 0.8047, 0.4983], ["N", 0.8189, 0.5957, 0.7943], ["Si", 0.9969, 0.8473, 0.7658]]}, "structure_after_r2scan": {"lattice_angstrom": [[10.9, 0.0, 0.0], [0.0, 10.9, 0.0], [0.0, 0.0, 31.36]], "sites_fractional": [["Ga", 0.0119, 0.0435, 0.4308], ["Ga", 0.3058, 0.2765, 0.447], ["Ga", 0.9983, 0.4873, 0.4317], ["Ga", 0.2126, 0.7201, 0.4516], ["Ga", 0.5399, 0.0289, 0.4386], ["Ga", 0.7563, 0.2677, 0.4266], ["Ga", 0.4991, 0.507, 0.4321], ["Ga", 0.7817, 0.7467, 0.4255], ["P", 0.1462, 0.3667, 0.3958], ["P", 0.3902, 0.1306, 0.3955], ["P", 0.1264, 0.8814, 0.3997], ["P", 0.365, 0.6397, 0.3966], ["P", 0.6193, 0.3812, 0.3869], ["P", 0.8706, 0.1282, 0.3857], ["P", 0.6354, 0.8764, 0.3941], ["P", 0.8861, 0.6144, 0.3831], ["Ga", 0.0113, 0.2568, 0.3487], ["Ga", 0.2548, 0.0039, 0.3517], ["Ga", 0.0077, 0.7591, 0.348], ["Ga", 0.2547, 0.5022, 0.3506], ["Ga", 0.4991, 0.2495, 0.3466], ["Ga", 0.7489, 0.9959, 0.3459], ["Ga", 0.4979, 0.7526, 0.3504], ["Ga", 0.748, 0.4991, 0.3445], ["P", 0.125, 0.125, 0.3041], ["P", 0.375, 0.375, 0.3041], ["P", 0.125, 0.625, 0.3041], ["P", 0.375, 0.875, 0.3041], ["P", 0.625, 0.125, 0.3041], ["P", 0.875, 0.375, 0.3041], ["P", 0.625, 0.625, 0.3041], ["P", 0.875, 0.875, 0.3041], ["Ga", 0.0, 0.0, 0.2607], ["Ga", 0.25, 0.25, 0.2607], ["Ga", 0.0, 0.5, 0.2607], ["Ga", 0.25, 0.75, 0.2607], ["Ga", 0.5, 0.0, 0.2607], ["Ga", 0.75, 0.25, 0.2607], ["Ga", 0.5, 0.5, 0.2607], ["Ga", 0.75, 0.75, 0.2607], ["P", 0.125, 0.375, 0.2172], ["P", 0.375, 0.125, 0.2172], ["P", 0.125, 0.875, 0.2172], ["P", 0.375, 0.625, 0.2172], ["P", 0.625, 0.375, 0.2172], ["P", 0.875, 0.125, 0.2172], ["P", 0.625, 0.875, 0.2172], ["P", 0.875, 0.625, 0.2172], ["Ga", 0.0, 0.25, 0.1738], ["Ga", 0.25, 0.0, 0.1738], ["Ga", 0.0, 0.75, 0.1738], ["Ga", 0.25, 0.5, 0.1738], ["Ga", 0.5, 0.25, 0.1738], ["Ga", 0.75, 0.0, 0.1738], ["Ga", 0.5, 0.75, 0.1738], ["Ga", 0.75, 0.5, 0.1738], ["P", 0.125, 0.125, 0.1303], ["P", 0.375, 0.375, 0.1303], ["P", 0.125, 0.625, 0.1303], ["P", 0.375, 0.875, 0.1303], ["P", 0.625, 0.125, 0.1303], ["P", 0.875, 0.375, 0.1303], ["P", 0.625, 0.625, 0.1303], ["P", 0.875, 0.875, 0.1303], ["Ga", 0.0139, 0.9848, 0.0867], ["Ga", 0.2436, 0.2535, 0.0864], ["Ga", 0.9927, 0.5059, 0.0859], ["Ga", 0.2488, 0.7491, 0.0858], ["Ga", 0.4931, 0.0071, 0.086], ["Ga", 0.7483, 0.2503, 0.0861], ["Ga", 0.5039, 0.4925, 0.085], ["Ga", 0.7521, 0.7509, 0.0885], ["P", 0.1112, 0.3737, 0.0439], ["P", 0.3573, 0.1246, 0.0411], ["P", 0.1243, 0.8579, 0.0375], ["P", 0.3748, 0.6211, 0.0426], ["P", 0.6175, 0.3599, 0.038], ["P", 0.8821, 0.112, 0.0487], ["P", 0.626, 0.8746, 0.0473], ["P", 0.8674, 0.634, 0.041], ["Ga", 0.9787, 0.2366, 0.9984], ["Ga", 0.2666, 0.9697, 0.9942], ["Ga", 0.0064, 0.7182, 0.9865], ["Ga", 0.2283, 0.5084, 0.0022], ["Ga", 0.4613, 0.249, 0.9906], ["Ga", 0.7508, 0.0053, 0.004], ["Ga", 0.4794, 0.7741, 0.0054], ["Ga", 0.7172, 0.5221, 0.0016], ["Si", 0.1247, 0.0964, 0.7598], ["Si", 0.7884, 0.0168, 0.5918], ["Si", 0.5493, 0.3238, 0.7617], ["O", 0.2041, 0.668, 0.7392], ["Si", 0.2823, 0.6838, 0.6163], ["Si", 0.4653, 0.2372, 0.67], ["N", 0.4632, 0.3192, 0.7166], ["N", 0.7926, 0.1913, 0.7204], ["N", 0.5368, 0.2629, 0.5172], ["O", 0.431, 0.6805, 0.6157], ["O", 0.4824, 0.9744, 0.4889], ["Si", 0.5087, 0.985, 0.9434], ["Si", 0.1669, 0.4749, 0.6556], ["N", 0.1743, 0.4541, 0.7825], ["Si", 0.8705, 0.3711, 0.8485], ["Si", 0.3494, 0.0106, 0.7108], ["N", 0.2948, 0.1635, 0.4957], ["O", 0.9427, 0.5876, 0.5412], ["O", 0.6877, 0.3379, 0.9315], ["N", 0.1129, 0.167, 0.8819], ["Si", 0.5589, 0.1087, 0.603], ["O", 0.4381, 0.7578, 0.8479], ["N", 0.9051, 0.2962, 0.894], ["Si", 0.8099, 0.6338, 0.8479], ["O", 0.3553, 0.5307, 0.8391], ["Si", 0.4603, 0.4898, 0.9348], ["N", 0.2595, 0.4624, 0.6999], ["O", 0.5555, 0.7485, 0.4827], ["N", 0.0637, 0.8999, 0.8809], ["N", 0.0647, 0.6237, 0.463], ["N", 0.9308, 0.7136, 0.8685], ["O", 0.9682, 0.418, 0.6023], ["O", 0.4983, 0.3557, 0.8089], ["Si", 0.9353, 0.2659, 0.4908], ["N", 0.6764, 0.1044, 0.5654], ["Si", 0.0801, 0.9581, 0.6867], ["Si", 0.7609, 0.1983, 0.7755], ["Si", 0.7802, 0.9536, 0.817], ["N", 0.284, 0.3077, 0.8455], ["Si", 0.5594, 0.846, 0.8472], ["N", 0.6681, 0.9781, 0.955], ["O", 0.0673, 0.5801, 0.6731], ["N", 0.6261, 0.9963, 0.7102], ["Si", 0.3912, 0.2172, 0.5375], ["O", 0.8105, 0.2137, 0.5118], ["Si", 0.6005, 0.848, 0.5969], ["Si", 0.507, 0.4182, 0.5079], ["Si", 0.7887, 0.2342, 0.9218], ["O", 0.4825, 0.4005, 0.8928], ["Si", 0.3672, 0.4259, 0.5916], ["N", 0.6011, 0.1934, 0.6489], ["N", 0.8068, 0.9296, 0.8727], ["N", 0.6187, 0.7756, 0.6486], ["Si", 0.1635, 0.104, 0.5102], ["Si", 0.9652, 0.6796, 0.5011], ["O", 0.921, 0.4402, 0.7439], ["N", 0.6419, 0.4544, 0.7509], ["O", 0.1683, 0.0147, 0.9501], ["O", 0.8444, 0.1772, 0.9651], ["Si", 0.6443, 0.518, 0.5743], ["O", 0.9293, 0.03, 0.577], ["Si", 0.6956, 0.9991, 0.9019], ["Si", 0.2644, 0.5352, 0.7484], ["N", 0.8107, 0.708, 0.4823], ["Si", 0.9426, 0.1947, 0.7065], ["O", 0.9543, 0.2733, 0.664], ["Si", 0.1536, 0.0195, 0.8995], ["Si", 0.2348, 0.1601, 0.8472], ["O", 0.4108, 0.8853, 0.6917], ["N", 0.6136, 0.7159, 0.749], ["O", 0.7127, 0.1424, 0.8913], ["O", 0.2223, 0.7676, 0.5793], ["Si", 0.6651, 0.6546, 0.4996], ["N", 0.0362, 0.8216, 0.7119], ["O", 0.8348, 0.5074, 0.9586], ["O", 0.9707, 0.0524, 0.6956], ["Si", 0.9218, 0.8476, 0.8985], ["N", 0.4971, 0.4747, 0.5601], ["Si", 0.0364, 0.3758, 0.7699], ["O", 0.6635, 0.133, 0.4621], ["O", 0.8209, 0.0904, 0.8041], ["N", 0.1288, 0.6071, 0.9651], ["O", 0.6809, 0.7335, 0.8398], ["Si", 0.7041, 0.111, 0.6817], ["Si", 0.0493, 0.3175, 0.628], ["Si", 0.1837, 0.8386, 0.5367], ["N", 0.2545, 0.5299, 0.6126], ["N", 0.607, 0.1788, 0.7716], ["N", 0.0378, 0.1403, 0.4805], ["O", 0.2176, 0.1292, 0.7972], ["N", 0.0117, 0.3753, 0.8243], ["N", 0.893, 0.3533, 0.4489], ["Si", 0.546, 0.5831, 0.7402], ["N", 0.1961, 0.02, 0.7176], ["Si", 0.7279, 0.4808, 0.9236], ["Si", 0.0754, 0.7644, 0.8513], ["N", 0.0461, 0.231, 0.746], ["Si", 0.1621, 0.4149, 0.837], ["Si", 0.4558, 0.8389, 0.5075], ["N", 0.4109, 0.3579, 0.6394], ["Si", 0.7318, 0.7298, 0.7799], ["O", 0.4089, 0.5508, 0.7618], ["O", 0.0827, 0.2844, 0.9574], ["O", 0.418, 0.0251, 0.7571], ["Si", 0.0695, 0.0451, 0.5936], ["Si", 0.4071, 0.4397, 0.6863], ["O", 0.9906, 0.3557, 0.5266], ["Si", 0.5663, 0.0291, 0.762], ["O", 0.6717, 0.6503, 0.5513], ["O", 0.7875, 0.0512, 0.6428], ["N", 0.6191, 0.9393, 0.8062], ["N", 0.5446, 0.9699, 0.6244], ["N", 0.7821, 0.498, 0.8719], ["O", 0.2254, 0.7447, 0.6596], ["O", 0.762, 0.4324, 0.56], ["O", 0.6424, 0.5428, 0.6243], ["O", 0.916, 0.8237, 0.9498], ["O", 0.1011, 0.9608, 0.635], ["Si", 0.1285, 0.7008, 0.6962], ["Si", 0.9119, 0.4502, 0.5568], ["O", 0.0916, 0.1916, 0.602], ["N", 0.3506, 0.5946, 0.9194], ["Si", 0.6673, 0.1742, 0.5158], ["O", 0.0459, 0.7984, 0.5191], ["N", 0.1912, 0.6794, 0.8717], ["N", 0.4108, 0.8925, 0.9713], ["N", 0.8399, 0.8471, 0.7815], ["O", 0.3781, 0.1187, 0.6763], ["O", 0.0292, 0.9934, 0.777], ["O", 0.7421, 0.8775, 0.5816], ["N", 0.1331, 0.4407, 0.8919], ["O", 0.3892, 0.4036, 0.9721], ["O", 0.2831, 0.0313, 0.87], ["O", 0.0755, 0.7723, 0.7998], ["O", 0.5041, 0.8343, 0.5566], ["N", 0.6101, 0.5155, 0.4813], ["N", 0.7887, 0.3321, 0.8031], ["N", 0.3021, 0.3284, 0.5572], ["Si", 0.7883, 0.4619, 0.7702], ["Si", 0.5516, 0.9006, 0.6736], ["Si", 0.0601, 0.2978, 0.9071], ["N", 0.6014, 0.5522, 0.9488], ["Si", 0.4129, 0.3935, 0.8474], ["Si", 0.3464, 0.6554, 0.8681], ["O", 0.4302, 0.1311, 0.5778], ["N", 0.397, 0.4089, 0.4675], ["O", 0.4695, 0.1297, 0.9485], ["N", 0.1594, 0.9977, 0.5497], ["Si", 0.5482, 0.6402, 0.6464], ["N", 0.4944, 0.5682, 0.689], ["Si", 0.1847, 0.576, 0.9156], ["N", 0.552, 0.9391, 0.8905], ["N", 0.2962, 0.806, 0.4989], ["N", 0.8141, 0.6011, 0.7944], ["Si", 0.9942, 0.8524, 0.7659]]}, "definitions": "The barrier for holes is the channel's valence edge less the insulator's, and that for electrons is the insulator's conduction edge less the channel's. By our own rule, the glass's valence edge passes over one filled level for every 20 anions, which in oxides usually puts it 0.2 to 0.7 eV under the highest, and with nitrogen can put it further. Its conduction edge passes over up to as many empty levels that are spread over fewer than ten atoms.", "notes_on_the_results": {"why_null": "Most of this design's stacks have no gap, so charge can cross their interfaces and pin the line-up. The mean barriers are left null, as are those of each stack with no gap."}, "run_times": ["r²SCAN and HSE06 on the channel's crystal in our DFT code (8 atoms): 15 s on 16 vCPUs (AMD EPYC).", "melt, quench and vibrations of the glass with PET-MAD, 6 runs (125 atoms): 1,807 to 3,124 s each on 4 vCPUs (AMD EPYC).", "r²SCAN relaxation of the glass in our DFT code, 5 runs (125 atoms): 89 to 434 s each on 16 vCPUs (AMD EPYC).", "levels of the glass in our DFT code, once with HSE06 and twice with dielectric-dependent PBE0, 5 runs (125 atoms): 281 to 481 s each on 16 vCPUs (AMD EPYC, Intel Xeon).", "r²SCAN relaxation of the glass in our DFT code, with no result: 279 s on 16 vCPUs (AMD EPYC).", "melt and quench of the insulator on the channel with PET-MAD, 10 runs (243 atoms): 512 to 3,422 s each on 16 vCPUs (AMD EPYC, Intel Xeon).", "r²SCAN relaxation of the stack in our DFT code, 10 runs (243 atoms): 163 to 437 s each on 16 vCPUs (AMD EPYC, Intel Xeon)."]}